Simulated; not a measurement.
{"formula": "Sn(IO3)4", "space_group": "P-1", "property": "point defect", "of": {"defect": "Sb on Sn's site"}, "method": {"name": "r²SCAN+rVV10 supercell at one k-point, searched from several starting structures in PBEsol, relaxed in VASP, given its energies by single points in our DFT code, corrected for its size, and set against HSE06's band edges", "program": "VASP 6.6.1 for the supercells' structures, with our DFT code for their energies, our DFT code for the band edges and the permittivity, and pydefect 0.10.1 for the correction", "known_error": "Twenty donors' levels were 0.15 eV from measured ones on average, but the seven deeper than 0.1 eV were 0.4 off and the worst 1.4; formation energies were 0.5 eV off for Schottky and Frenkel pairs, nearly all in halides, and a like calculation of neutral oxygen vacancies was 0.8 eV off. All those tests but the oxygen vacancies' had VASP's energies for the supercells, and not our DFT code's. The cells weren't relaxed again in our DFT code, which would usually change the energies only slightly. A capture's relaxation and emission peak are more sensitive to that."}, "notes": ["Charges from +1 to −1 were calculated, in a supercell of 68 atoms whose images lie 10.3 Å apart. There, at one mean-value k-point, away from Γ, VASP relaxed eleven defect structures with PBEsol, and then, with r²SCAN+rVV10, the best at each charge that the defect held. A relaxation stops, often at its first step in the second functional, once it is predicted to gain under 4 meV more in the first or 8 meV in the second, and that gain is counted. One that runs out of steps may have up to 50 meV left. The size correction (after Kumagai and Oba) uses a static permittivity of 8.3 to 13.5 by axis.", "The remaining notes are on the crystal's structure and ground state.", "The gap in r²SCAN+rVV10 is typically 20 to 30% too narrow, by our tests."], "caution": "Some of these results are doubtful; see the notes after them.", "values": {"host_band_gap_eV": 4.21, "stable_charges": [1, -1], "transition_levels": [{"charges": "+1/-1", "above_valence_band_eV": 3.03, "below_conduction_band_eV": 1.18}], "formation_energy_with_fermi_level_at_valence_band_top_eV": {"+1": -1.6, "0": 1.61, "-1": 4.46}, "formation_energy_with_fermi_level_in_mid_gap_eV": 0.5, "growth_for_these_energies": {"chemical_potentials_from_elements_at_0_K_eV": {"Sb": -5.23, "Sn": -5.86}, "in_equilibrium_with": ["solid I₂O₅ from the Materials Project", "solid SnO₂ from the Materials Project", "solid Sb₂O₅"]}, "capture_of_a_carrier": {"charge_before": -1, "captures": "hole", "zero_phonon_line_eV": 2.85, "relaxation_energy_eV": 0.96, "mean_phonon_energy_meV": 63, "huang_rhys_factor": 15.1, "classical_barrier_to_nonradiative_capture_eV": 0.93, "emission_peak_if_radiative_eV": 1.89, "emission_width_at_300_K_eV": 0.63}}, "structure": {"cell": {"a": 5.054, "b": 6.196, "c": 8.338, "alpha": 88.43, "beta": 88.81, "gamma": 89.26}, "sites": [["Sn", "1a", 0, 0, 0], ["I", "2i", 0.0142, 0.2946, 0.6544], ["I", "2i", 0.4969, 0.2293, 0.2598], ["O", "2i", 0.1435, 0.2515, 0.8605], ["O", "2i", 0.1585, 0.563, 0.6209], ["O", "2i", 0.2143, 0.0563, 0.2], ["O", "2i", 0.2672, 0.1377, 0.5533], ["O", "2i", 0.3057, 0.7996, 0.9261], ["O", "2i", 0.3479, 0.4818, 0.2094]], "relaxed_in": "r²SCAN+rVV10", "starting_structure": "a measured one from the Crystallography Open Database"}, "ground_state": {"method": "r²SCAN+rVV10", "program": "our DFT code", "energy_above_hull_meV_per_atom": 4, "magnetic_order": "none"}, "notes_on_the_results": {"notes": ["Aligned by the mean electrostatic potential, HSE06's valence-band top lies 0.60 eV below r²SCAN+rVV10's, and its conduction-band bottom 0.29 eV above r²SCAN+rVV10's, whose gap is 3.32 eV with the supercell's settings. These values leave out spin–orbit coupling, which narrows the ground state's gap by 0.04 eV. Unless it is said below, a deep level stays put while those edges move, so its depth changes by that edge's shift.", "The formation energies and levels are from single points in our DFT code with r²SCAN+rVV10, at the same k-point, on the structures that VASP relaxed: the perfect cell's and the defect's at charges of +1, 0 and −1. The elements' energies are our DFT code's too, as the chemical potentials are. The structures, the spins, the orbitals that decide which states count and the relaxation that follows a capture are VASP's. So are r²SCAN's own gap and band edges above, and the energy by which the perfect crystal traps a carrier, which therefore compares only roughly with the energies here.", "The level (+1/−1) takes more than one electron at once (negative U), and there the charge 0 lies 0.18 eV higher.", "At a charge of +1, it has 6 O at 1.99 Å, where Sn had 6 O at 2.05 Å. At a charge of −1, it has 6 O at 2.19 to 2.25 Å, where Sn had 6 O at 2.05 Å.", "By these energies the crystal can't form from I₂ and O₂ at 1000 K and 1 bar (−1.06 eV for I and −1.10 eV for O), so, of the growths that its competing phases allow, the one that needs the least of those gases is taken, whether or not it is the best. These energies put the crystal 4 meV per atom above its competing phases of other formulas, which is within the functional's error, so it is taken as level with them, which narrows the chemical potentials' range or fixes them.", "At a charge of −1 the defect can capture a hole from the valence-band top, which frees 2.85 eV. The atoms then move, by 3.6 amu^½ Å in mass-weighted distance, and give 0.96 eV to phonons, so the emission peaks at 1.89 eV. Of that relaxation, 0.27 eV is the correction for the cell's size, mostly for the ions' polarisation beyond it. The motion and its forces are only those within the cell. By the forces that set off that motion, the phonons' mean energy is 63 meV, and so the Huang–Rhys factor is 15. That makes the band 0.58 eV wide at half its height in the cold, and 0.63 eV at 300 K. The two states' parabolas cross 0.93 eV up, which is the classical barrier to capture without light. Any error in HSE06's gap passes into these energies. This capture is at the level (0/−1), 2.85 eV above the valence-band top and 1.36 eV below the conduction-band bottom. That isn't among the levels above, since the state at a charge of 0 misses being stable by 0.18 eV where it comes nearest. In that state, with one unpaired electron, it has 6 O at 2.09 Å, where Sn had 6 O at 2.05 Å. Stiff modes rule the phonons' mean energy, so the Huang–Rhys factor is a lower bound. The hole is taken from its band's edge, though by this method it first traps itself in this crystal, by 0.45 eV, which would lower the zero-phonon line by as much. In our tests in GaN, this method's emission peaks were 0.15 to 0.9 eV too low.", "With the Fermi level less than 1.60 eV above the valence-band top its energy is below zero, so it would form until it had pushed the Fermi level back.", "Only the nearest neighbours are listed, so longer bonds may be left out. HSE06 often makes so wide a gap too narrow, by a few tenths of an eV or, in the widest, by over 2 eV, so levels may lie further from one edge or both than is given, and one just inside the true gap may be missed. The edges' error also passes into the formation energies of charged states, and of those with a shallow or localised carrier."]}, "run_times": {"this_property": ["Our DFT code, r²SCAN single point (17 atoms, 36 k-points): 15 s on 4 vCPUs (AMD EPYC).", "Our DFT code, r²SCAN single point (17 atoms, 144 k-points): 12 s on 16 vCPUs (AMD EPYC).", "Our DFT code, r²SCAN single point with band energies, 3 runs (17 atoms, 36 k-points): from 8 s (bands at 30 k-points) to 17 s (bands at 131 k-points) on 16 vCPUs (AMD EPYC), summing to 35 s.", "Our DFT code, HSE06 single point with band energies (17 atoms, 24 k-points, bands at 5 k-points): 77 s on 16 vCPUs (AMD EPYC).", "Our DFT code, r²SCAN single point with band energies (17 atoms, 72 k-points, bands at 4 k-points): 8 s on 16 vCPUs (AMD EPYC).", "Our DFT code, r²SCAN DFPT Γ-point phonons, permittivity and Born charges with their ground state (17 atoms, 36 k-points, further k-points of its own for the field's response): 36 s on 16 vCPUs (AMD EPYC).", "pydefect, finite-size charge corrections, 11 runs: 2 to 3 s each on 4 vCPUs (Intel Xeon), summing to 25 s.", "Our DFT code, r²SCAN+rVV10 single point, 4 runs (68 atoms, 1 k-point): from 40 s (charged cell) to 89 s (spin-polarised) on 4 vCPUs (Intel Xeon), summing to 3.9 min.", "Our DFT code, r²SCAN+rVV10 single point with band energies (17 atoms, 72 k-points, bands at 4 k-points): 79 s on 4 vCPUs (Intel Xeon).", "Its runs, timed or not, include those on the perfect crystal, and any on an element, but not those behind its hull of competing phases."]}}